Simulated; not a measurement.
{"formula": "Mg3HfIr4", "space_group": "P4/mmm", "property": "optical response and colour of a metal", "method": {"name": "r²SCAN", "program": "dft", "known_error": "In our tests on 21 metals, its reflectance near 633 nm missed the measured one by 4 percentage points in the median, but by 19 to 28 in copper, TiN and AuAl₂, and in an earlier test by 38 in VN."}, "notes": ["The spectrum is that of independent particles, without local fields or spin–orbit coupling. The free electrons' damping isn't calculated, but taken as 0.1 eV. The transitions between bands are smeared by 0.1 eV, and their lifetimes, which would smooth peaks and dips, are left out.", "A reflectance is a flat surface's at normal incidence, and the colour is that of its mirror reflection in daylight. They and ε are means over polarisations. The film is free-standing and has that mean ε, and the sunlight is AM1.5G. The sphere is far smaller than the wavelength, and a value for a range is a mean over photon energy.", "The lowest plasmon is taken as the first energy at which ε₁ rises through zero with an ε₂ under 2, or under 5 if that zero is sharp. The strongest peak of energy loss can lie far higher. Over 8 eV ε₁ often grazes zero, so the plasmon can be many eV wide, and another zero could have counted. Its energy hasn't been tested against measurement."], "values": {"unscreened_plasma_energy_of_free_electrons_eV": 6.34, "least_unscreened_plasma_energy_over_polarisations_eV": 6.26, "polarisation_of_plasmon_and_onset": "none, as they are those of the mean ε", "lowest_plasmon_eV": 18.96, "interband_onset_eV": null, "reflectance_percent": {"450 nm": 51, "550 nm": 61, "633 nm": 57, "650 nm": 56}, "permittivity_at_633_nm": {"ε1": 0.24, "ε2": 24}, "interband_ε2": {"0.5 eV": 35, "0.75 eV": 22, "1 eV": 14, "1.25 eV": 11, "1.5 eV": 11, "2 eV": 24, "3 eV": 11, "5 eV": 10}, "colour_CIELAB": {"L*": 82, "a*": -4, "b*": 8, "C*": 9}, "sunlight_absorbed_by_an_opaque_piece_percent": 38, "daylight_through_a_10_nm_film_percent": 21, "width_of_hyperbolic_range_eV": 0.0, "absorption_of_a_small_sphere_in_water_um2_per_um3": {"400 to 700 nm": 17, "700 to 1350 nm": 7.4}, "mean_interband_ε2_from_800_to_2500_nm": 17}, "structure": {"cell": {"a": 4.428, "c": 6.261}, "sites": [["Mg", "1a", 0, 0, 0], ["Mg", "1b", 0, 0, 0.5], ["Mg", "1c", 0.5, 0.5, 0], ["Hf", "1d", 0.5, 0.5, 0.5], ["Ir", "4i", 0, 0.5, 0.2461]], "relaxed_in": "r²SCAN", "starting_structure": "a calculated one from the Alexandria database"}, "ground_state": {"method": "r²SCAN", "program": "dft", "energy_above_hull_meV_per_atom": 9, "magnetic_order": "none"}, "notes_on_the_results": {"notes": ["The free electrons' plasma energy is 6.34 eV (6.3 across c and 6.5 along c). The mean ε₁ first rises through zero at 1.50 eV, but with an ε₂ of 12 that is too damped to count as a plasmon. The lowest zero that is sharp, or has little loss, is the plasmon at 18.96 eV.", "Up to 8 eV, the mean ε₂ of the transitions between bands has local peaks of 24 at 2.0 eV and 11 at 5.1 eV. It is already over 1 at 0.3 eV, the lowest energy that is looked at, so no onset is given. A clear window, in which it stays under 1 just above the plasmon, is looked for only where the plasmon lies under 5 eV.", "At 633 nm, by axis, ε is −4.0 + 26i across c and 8.7 + 21i along c. Depending on the polarisation, it reflects 61% across c and 50% along c, a contrast of 11 points.", "Between 0.5 and 5 eV, a small sphere of it in water absorbs with its most prominent peak at 1.52 eV, where its cross-section for each volume is 13 μm² per μm³ and ε is −4.3 + 7.4i for the polarisation that absorbs most. By 5 eV that cross-section has risen further, to 43. The sphere's plasmon needs ε₁ near −3.5 and a small ε₂.", "From 1.87 eV to 2.15 eV, ε₁ is negative for one polarisation and positive for another, and that is the widest of several such stretches. But to count as hyperbolic it has to be larger in size than ε₂ in both, and no such range is 0.05 eV wide. Within that stretch it comes nearest at 2.05 eV, where ε is −6.1 + 23i across c and 6.9 + 25i along c."]}, "run_times": {"this_property": ["r²SCAN single point with independent-particle optics (8 atoms, 490 k-points, 245-point k-mesh for the optics, 126 bands, k·p interpolation between the k-points): 69 s on 4 vCPUs (AMD EPYC)."]}}